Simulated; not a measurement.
{"step": "Ni(CH2CHCH)(Cp)* → Ni(Cp)* + CH2CHCH*", "abbreviations": {"Cp": "cyclopentadienyl, C5H5"}, "face": "NiAl(100)", "about": "Part of a network of reactions for the thermal atomic layer deposition of NiAl on itself. The slab was cut from the crystal at rev-vdW-DF2's lattice (a = 2.881 Å), and is 8.6 Å thick, with its lowest 57% of atoms held and Al outermost. In rev-vdW-DF2 its surface energy is 26% above that of the lowest face that was tried, (110), at chemical potentials midway between those of the film's equilibria with its two neighbouring solids. In rev-vdW-DF2's tests of this slab with Cl, CO and an adatom, a finer k-mesh than the energies' moved an energy of adsorption by up to 0.02 eV (1.4%), a wider cell (where the site was the same) by 0.007 eV (0.4%), and more held layers by 0.03 eV (1.9%), where the percentages are of those energies' mean size.", "method": "Plane-wave PAW DFT in our DFT code. rev-vdW-DF2 made the structures and vibrations, from starts that learned potentials proposed, and r²SCAN+rVV10, optB88-vdW and RPBE are single points on those structures. optB88-vdW is close kin to rev-vdW-DF2, so their agreement shows little, and RPBE has no dispersion, so it binds large fragments too weakly. A star marks what is adsorbed. Each fragment is alone in its cell on a clean face, where a film that grows is crowded and rough. Energies are electronic, with no zero-point energy unless they say so. The slab is Al48Ni36, with its lowest 48 atoms held, in a cell of 1.00 nm² by 25 Å, with a dipole correction. Its k-mesh is 2×2 shifted for structures and 3×3 shifted for energies, which are extrapolated from a Gaussian smearing of 0.2 eV. Each energy had a search for lower electronic states. rev-vdW-DF2's also tested for a magnet, and the other methods have spin only where it found one. Wavenumbers are with the slab held still, so by the reduced mass the stretch of a bond to one of its atoms is too low, by up to about half where that atom is much the lighter. Reactants and products are each at their lowest found, and apart, from runs that aren't among those timed here. Atoms count as bonded within 1.22 times the sum of their covalent radii plus 0.1 Å, and hollows of different stacking aren't told apart.", "search": "The learned potential PET-MAD began 32 scans, and refined the lowest, which it also tried at 24 other places. Another learned potential climbed from 32 copies of the lowest tops. DFT tried 3 of the lowest paths, and a lower one may exist. Moves between sites and conformers are taken to be faster than the step. One calculator jumped between all these structures, which is the likely cause of any warning on its trajectory's energy.", "known_errors": ["Against 15 barriers of small molecules on Ru, Rh, Ir and NiAl, derived from measurements (three are those of functionals that match molecular beams, one of them RPBE), the mean absolute error was 0.41 eV (46% of the mean size) in rev-vdW-DF2, 0.50 (55%) in r²SCAN+rVV10, 0.35 (39%) in optB88-vdW and 0.16 (18%) in RPBE. On average rev-vdW-DF2 put the 7 from the gas 0.56 eV (77%) too low, the 5 splittings on the surface 0.29 eV (31%) too low and the 3 recombinations 0.28 eV (22%) too high. In rev-vdW-DF2, 29 differences between them of over 0.2 eV (0.87 on average) were 58% off, and 86% had the right sign. So rev-vdW-DF2 missed our pass mark (0.2 eV and 25%, with differences under 50% off and 85% right in sign). RPBE met it. Trends between faces are barely tested. No measured case had a halogen, a precursor or a large ligand, or was on Mo or a silicide.", "In all 26 whole reactions that were checked against tabulated enthalpies (of metal halides, carbonyls and RuO₄), all four methods put the way from the gaseous precursor to the film too far uphill, by a mean 1.6 to 1.9 eV a molecule (47% to 57% of the mean size). Their spread doesn't show this error, and how it's shared among the steps is unknown.", "A random 162 steps were searched again on PET-MAD alone, about three times as hard and from another seed. In rev-vdW-DF2 its top was over 0.1 eV lower (about 14% of a typical barrier) in 24, and that much higher in 11. Only 10 of the lower ones were converged saddles that lead to the products, and those were at most 0.5 eV lower.", "As a test of the program alone, VASP made r²SCAN+rVV10 single points on the same structures for 1099 steps of smaller fragments without spin. Its barriers differed from our DFT code's by a mean 0.004 eV (0.6% of their mean size), and by at most 0.03."], "outcome": "The top is a saddle that was converged on DFT's forces, with a negative curvature along its mode. DFT relaxations from its two sides gave the structures before and after it. Those could stop at 0.05 eV/Å, so either may be a shelf and no true minimum. The Ni–C distance is already 2.50 Å in the minimum before this saddle, which is past what counts as a bond. ", "top_above_the_reactants_eV": {"r²SCAN+rVV10": 0.24, "optB88-vdW": 0.17, "RPBE": 0.22}, "reaction_energy_eV": {"rev-vdW-DF2": -0.89, "r²SCAN+rVV10": -0.88, "optB88-vdW": -0.91, "RPBE": -1.28, "range": "0.40 eV, 40% of their mean size (0.03 eV without RPBE)", "signs": "agree"}, "rates": {"about": "By transition-state theory, at kT/h over the highest in free energy of the top and the two sides, with no tunnelling, diffusion or count of equivalent paths. Where two fragments meet, a constant is per site, and is to be multiplied by both coverages. The adsorbate's atoms vibrate harmonically on a rigid slab, with imaginary modes and those under 50 cm⁻¹ raised to that, which understates the entropy of what is loosely bound.", "°C": [200, 300, 400], "forward": {"rev-vdW-DF2_zero_point_change_to_the_top_eV": -0.07, "rev-vdW-DF2_prefactor_over_the_top_at_300_°C_per_s": "2.1e+13", "log10_rate_constant_per_s": {"rev-vdW-DF2": [11.6, 11.9, 12.2], "r²SCAN+rVV10": [11.4, 11.8, 12.1], "optB88-vdW": [12.1, 12.4, 12.6], "RPBE": [11.7, 12.0, 12.3], "range": [0.7, 0.6, 0.5], "range_without_RPBE": [0.7, 0.6, 0.5]}}, "backward": {"rev-vdW-DF2_zero_point_change_to_the_top_eV": -0.11, "rev-vdW-DF2_prefactor_over_the_top_at_300_°C_per_s": "1.7e+12", "log10_rate_constant_per_s": {"rev-vdW-DF2": [1.5, 3.4, 4.8], "r²SCAN+rVV10": [1.5, 3.5, 4.8], "optB88-vdW": [1.8, 3.7, 5.0], "RPBE": [-2.5, 0.1, 2.0], "range": [4.3, 3.6, 3.0], "range_without_RPBE": [0.3, 0.3, 0.2]}}}, "in_rev-vdW-DF2": {"apart": {"Ni(CH2CHCH)(Cp)*": "Ni to 4 Al and 1 Ni; C to 1 Al (×6)", "Ni(Cp)*": "Ni to 4 Al and 1 Ni", "CH2CHCH*": "C to 2 Al; C to 1 Al (×2)"}, "along_the_path": {"before": {"eV_against_the_top_on_the_structures_mesh": -0.18, "parting_Ni1–C16_Å": 2.5, "bonded": "Ni to 4 Al and 1 Ni; C to 1 Al (×4); C to 2 Al"}, "top": {"eV_against_the_top_on_the_structures_mesh": 0.0, "parting_Ni1–C16_Å": 2.61, "bonded": "Ni to 4 Al and 1 Ni; C to 1 Al (×4); C to 2 Al"}, "after": {"eV_against_the_top_on_the_structures_mesh": -0.14, "parting_Ni1–C16_Å": 2.7, "bonded": "Ni to 4 Al and 1 Ni; C to 1 Al (×5); C to 2 Al"}}, "at_the_top": {"bonds_to_the_slab_Å": {"Ni1–Al(s)": [2.29, 2.3, 2.44, 2.5], "Ni1–Ni(s)": [2.65], "C4–Al(s)": [2.29], "C6–Al(s)": [2.05], "C8–Al(s)": [2.15], "C12–Al(s)": [2.13, 2.19], "C16–Al(s)": [2.06]}, "own_bonds_Å": {"Ni1–C2": 2.06, "Ni1–C4": 2.21, "C2–C4": 1.49, "C4–C6": 1.56, "C6–C8": 1.54, "C2–C10": 1.4, "C8–C10": 1.45, "C12–C14": 1.38, "C14–C16": 1.49}, "bader_charge_e": -4.33, "bader_charges_e": {"Ni1": -1.15, "C2": -0.16, "C4": -0.42, "C6": -0.58, "C8": -0.5, "C10": -0.07, "C12": -0.95, "C14": -0.04, "C16": -0.61}, "work_function_eV": {"clean": 4.22, "with_it": 3.58}, "d_band_centre_of_the_bonded_atoms_when_clean_eV": -1.98, "largest_move_of_a_slab_atom_Å": 0.18, "wavenumbers_cm-1": "208i 104 120 143 156 166 177 197 204 217 243 304 330 352 413 431 540 553 609 613 676 692 753 772 824 852 888 895 934 956 962 984 1012 1052 1053 1064 1133 1200 1204 1234 1287 1317 1325 1397 1439 2820 2842 2865 2915 2945 2946 2991 3014 3082", "structure_Å": "Ni1 0.00 0.00 1.19; C2 -1.28 0.49 2.72; H3 -0.67 -0.11 3.41; C4 -0.91 1.79 2.11; H5 -0.14 2.37 2.63; C6 -2.26 2.53 1.87; H7 -2.36 3.28 2.68; C8 -3.33 1.43 2.02; H9 -4.27 1.74 2.52; C10 -2.67 0.29 2.61; H11 -3.18 -0.60 2.98; C12 2.61 3.34 1.70; H13 2.93 4.23 2.27; C14 2.56 2.20 2.48; H15 2.78 2.34 3.56; C16 2.32 0.78 2.09; H17 1.56 0.36 2.79; H18 3.21 0.19 2.38; Ni(s) 0.28 -0.12 -1.44; Al(s) -0.22 1.91 -0.08; Al(s) -1.76 -0.61 -0.14; Al(s) 0.61 -2.09 0.08; Al(s) 2.22 0.33 0.08; Al(s) -2.53 3.46 0.07; Al(s) -4.12 1.03 0.07; Al(s) 1.53 4.10 0.02; Al(s) 3.81 2.73 -0.03"}}, "run_times": ["a search for a fragment's poses with the learned potential PET-MAD (102 atoms): 1,219 s on 16 vCPUs (AMD EPYC).", "a search for a step's saddles with the learned potential PET-MAD (102 atoms): 1,296 s on 16 vCPUs (Intel Xeon).", "rev-vdW-DF2 search for a saddle and its ends in our DFT code, with the learned potential PET-MAD choosing the steps, 4 runs (102 atoms): 400 to 668 s each on 16 vCPUs (Intel Xeon).", "rev-vdW-DF2 relaxation of a slab in our DFT code (84 atoms): 53 s on 16 vCPUs (Intel Xeon).", "rev-vdW-DF2 single point on a slab in our DFT code, with a search for lower electronic states, 3 runs (84 to 102 atoms): 25 to 516 s each on 16 vCPUs (AMD EPYC, Intel Xeon).", "r²SCAN+rVV10 single point on a slab in our DFT code, with a search for lower electronic states, 2 runs (84 to 102 atoms): 142 to 214 s each on 16 vCPUs (AMD EPYC, Intel Xeon).", "optB88-vdW single point on a slab in our DFT code, with a search for lower electronic states, 2 runs (84 to 102 atoms): 37 to 88 s each on 16 vCPUs (AMD EPYC, Intel Xeon).", "RPBE single point on a slab in our DFT code, with a search for lower electronic states, 2 runs (84 to 102 atoms): 36 to 58 s each on 16 vCPUs (AMD EPYC, Intel Xeon).", "searches for saddles and their ends with a learned potential, and not DFT (102 atoms): 21 s on one shared H100.", "rev-vdW-DF2 force constants of an adsorbate by finite differences in our DFT code, 3 runs (102 atoms): 509 to 637 s each on 16 vCPUs (AMD EPYC, Intel Xeon)."]}